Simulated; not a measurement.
{"film": "Mo2N", "face": "β-Mo₂N(001)", "precursor": "MoH2Cp2", "co_reactants": ["H2", "NH3"], "abbreviations": {"CpH": "cyclopentadiene, C5H6", "Cp": "cyclopentadienyl, C5H5"}, "about": "A calculated cycle of thermal atomic layer deposition (ALD), in growth on one face of the film itself, so it says nothing of nucleation on another material. Its values are calculated, and use a measurement only where they say so. The precursor and the process may never have been tried, and volatility wasn't calculated. * marks an adsorbed species, (g) a gas and (s) a solid. Formulas show which atoms are joined, and no multiple bonds.", "caveat": "In rev-vdW-DF2's tests of this slab with Cl, CO and an adatom, a finer k-mesh than the energies' moved an energy of adsorption by up to 0.03 eV (1.3%), a wider cell (where the site was the same) by 0.01 eV (0.4%), and more held layers by 0.01 eV (0.6%), where the percentages are of those energies' mean size. In rev-vdW-DF2 3.5% of the bulk crystal's phonon modes are imaginary, down to 125i cm⁻¹, so it may distort, though this slab didn't. By that functional's static energies this ending would take up more N wherever the film is stable, so a lone fragment here binds to a face that would probably be partly covered. Vibrations are taken on a rigid slab, so by the reduced mass the stretch of a bond to one of its N, other than H's, can be a quarter or more too low. The film is taken to be this form of the crystal, though it may grow in another, or be amorphous.", "series": ["Thermal ALD on β-Mo₂N(001) with H2 and then NH3, in which the metal's precursor changes", "Thermal ALD on β-Mo₂N(001) from MoH2Cp2, in which the co-reactant changes", "Thermal ALD from MoH2Cp2 and H2 and then NH3, in which the film or its face changes"], "conditions": "MoH2Cp2 at 10 Pa for 2 s, then H2 at 100 Pa for 10 s, then NH3 at 100 Pa for 10 s, each followed by 5 s in vacuum.", "method": {"slab": "The slab was cut from the crystal at rev-vdW-DF2's lattice (a = 4.244, c = 7.987 Å), and is 10.3 Å thick, with its lowest 67% of atoms held and Mo and N outermost. In rev-vdW-DF2 it had the lowest surface energy of 12 endings with the film's own formula, of 8 low-index faces that aren't polar, each in its smallest cell.", "dft": "Plane-wave PAW DFT in our DFT code. Each adsorbed fragment and each step was calculated alone on a slab about 11 to 14 Å wide. Learned potentials proposed poses and paths, and rev-vdW-DF2 gave the structures and the adsorbates' harmonic vibrations. r²SCAN+rVV10, optB88-vdW and RPBE are single points on those. optB88-vdW is close kin to rev-vdW-DF2, so their agreement shows little. RPBE has no dispersion, and can leave a molecule unbound on those structures, which acts as a false barrier to its landing, so its kinetics means little for bulky precursors.", "network": "The steps were listed by rule: the loss of each ligand, the scissions of small fragments, chosen transfers of H and of ligands, and the ways to volatile products. A step outside that list may be faster. A metal complex or silane that any of our cycles doses is taken only in the pose in which it lands, even where a step makes it on the face. Some have a form that is lower by 0.2 to about 2 eV, so such a step can be far too slow. A larger ligand breaks down only by the one or two routes that a rough search with the learned potential PET-MAD found easiest, and takes H in one order. That choice matters: for one Ru precursor, adding other cycles' carbon fragments cut the growth 7 to 600 times, and the precursor's own deposition thousands of times. On a nitride the metal can also take one NH3, or a fragment of it, which may have fewer H as ligands leave. It keeps that while its other ligands leave in one assumed order. The metal and its N then join a nitride as at a kink, bare or with one adsorbed O, or in the further run with one halogen, and nitrides can grow in every run. No N bridges two adsorbed metal atoms, and the slab's own N can be bonded to, but leaves only by way of the solid. An amine or a hydrazine gives the metal N only by breaking on the face. For crowding, species with only N, H and the metal count as a co-reactant's, whichever reactant brought their N.", "rates": "Harmonic transition-state theory, on the adsorbates' own modes less a saddle's lowest, with those under 50 cm⁻¹ raised to that, and ideal gases with their full entropy. There's no tunnelling, and equivalent paths count once. Diffusion and a molecule's landing in its adsorbed state are assumed to have no barrier. An atom joins or leaves a solid, with no barrier, as a bare adatom. On a flat face a lone one usually lies well above the solid, so the last ligand may leave more easily at a real step or island. A metal atom can also do so with one of the face's O, as at a kink, and in a further run with one halogen. Either can give etching, which may or may not be real. Where DFT's layers of a compound film's own elements, or of Al or Zn, gather into islands, atoms also pass straight between those and the solids, which can speed etching as well as growth, though a step's values are a lone adatom's. Other atoms first have to leave theirs.", "simulation": "Our own mean-field rate equations, with 15 sites a nm² and nothing fitted to measurements, ran from the clean face for up to 100 cycles. Residues can go on building up for thousands, so even a growth that isn't marked as still changing may later fall, or stop. By-products never return, one with a metal, Si or B but no C or H leaves no faster than its vapour pressure in that functional allows (where it isn't also a reactant, and the calculated solids and 100 Pa of O2 can make it up; RPBE's is often many powers of ten above the others', and can give false etching), and the face keeps its structure. In a cycle, residues stay on top and block the face, and a solid that their chemical potentials favour is only noted. The precursor was also run by itself, on the steps that all its cycles on this face share, and once more with its metal's carbides, nitrides, oxides and phosphides free to grow and one atomic layer of the film within reach. Any carbon of its own can also become graphite, with no barrier, in a third such run, and in no other. In those three its own O, and its N except on a nitride, are crowded as its other fragments are. No other solid has a surface of its own, so the model can miss the growth of an oxide that ends a real window. The cycles ended sooner only where they repeated exactly, or were very slow to integrate. Any others are marked as still changing if their deposit varied by over 5% plus 0.005 atoms a nm² in the last 30, unless they swing. A swing's mean can depend on the time steps. The metal and each calculated compound of the film's two elements can grow, with no barrier to nucleation or to mixing, though a bare metal atom reaches a compound only through its pure solid, and one atomic layer of the earlier film can react in each cycle, or in the whole of a reactant's run by itself. Many windows rest on that depth. Bare foreign adatoms that are under 1e-20 a site name no solid, unless the face also holds islands of them, or bare carbon chains.", "crowding": "A fragment's binding weakens as in DFT's layers of it, or of one with the same two or more atoms other than H, and steeply beyond the densest, which a small cell can make too sharp for a large ligand. Any other, and NH3, is raised by the layer's spreading pressure times its van der Waals footprint, and if it's volatile by at most its binding. Any attraction in DFT's layers is left out, unless single atoms gather into islands. A gas with a calculated vapour pressure counts as volatile above 1e-4 Pa, a sharp switch that can itself start or stop the growth. Only this cycle's own layers lend their curves, so another cycle on this face may crowd the same fragment differently. A molecule that may lie on top of the layer takes almost no room, so one that evaporates slowly can pile up past a layer. A metal complex's saddle is raised as its reactants are, and any other by the mean of its two sides. There are no hydrogen bonds between unlike species, so NH3 and H2O are hindered too much. In 5678 of our rev-vdW-DF2 calculations of a fragment or a saddle in a layer of another, made after this rule was chosen, the mean rise was 0.52 eV, and 0.80 eV by this rule, whose mean error was 0.50 eV (77% of the rises' mean size). 40% of those layers were of O, CO, Cl or F, and 75% on pure metals. A full layer can jam, since a step's products need their whole size in it, which can give a false lack of growth. Growth can be very sensitive to those sizes: making one residue 7% smaller cut one cycle's a hundredfold, and giving fragments that differ only in H their own sizes, in place of one, moved some onsets by over 200 K, in several functionals alike. The model also assumes that H crowds only H, that bare metal atoms crowd only each other, that a co-reactant's own O, N, halogen, Si, B, Al or Zn species crowd only each other (but for O beside a halide or oxide precursor), and that all the rest crowd each other. In DFT's layers those groups do crowd each other. The assumption stands in for a real layer's defects and for reactions on top of it, so the groups' amounts can add up to more than a real face holds. One further run has a single group. Where a layer was calculated in two cells, and its lone fragment binds more strongly in the wider one than in the narrower, that gain is left out, as is any smaller repulsion."}, "checks_against_measurements": ["This model missed our pass mark against published processes (70% of each outcome right, and temperatures within 50 K, better than guessing their median and 75% in order). So did an earlier version, whose cases guided its changes. It ran at its own doses, on flat faces, and is fitted to no case, but wasn't built blind to any. Growth counted, self-limited or not, at any temperature that the paper tried, unless one foreign solid stayed favoured. The figures are rev-vdW-DF2's. Its new cases are too few for a pass. Of 6 processes that grew the metal, it grew it in 3, but all of those are just old cases with one more dose. In 6 that grew an oxide or a nitride, it grew no metal, but nothing else either. For 7 precursors, its temperatures of decomposition were a mean 219 K from the published ones (42% of the absolute temperature; +162 K with its sign), or 120 K (23%; +40 K) if their carbon can become graphite, against 85 K for guessing their median. Many of the published ones are only upper bounds, and one is disputed. On the old cases, which are no test of the changes, it grew the metal in 19 of the 24 that did (RPBE in 4, and rev-vdW-DF2 in 2 if every adsorbate crowds every other), and wrongly in 3 of the 11 that didn't. It was off by 78 K (16%; +58 K) in 18 lowest reported temperatures of growth, against 47 K for guessing, and by 267 K (50%; +255 K) in 8 of decomposition, or 126 K (24%; +37 K) with graphite, against 86 K. Temperatures outside 50 to 650 °C count as those ends, and without graphite 9 of the 15 precursors didn't decompose below 650 °C. Most of the processes that grew the metal burn the ligands of Ru, Rh or Ir, and none confirms the model's growth from a chloride, or of a silicide or an aluminide.", "The model also missed our pass mark on published processes for Co, Cu, Ni, Pt, W and four nitrides, with no silicide or aluminide among them. They were listed beforehand, but the model was then changed after runs on closely related cycles, and a few weren't calculated. In rev-vdW-DF2 it grew the metal in 13 of 15 that did (7 if every adsorbate crowds every other, and 4 in RPBE), though two of those were only a Cu precursor's own decomposition. The count stayed at 13 until more of nitrogen's steps were added, which made it 14, but that came after these results had been seen, so the gain is no test. It grew the metal in just 2 of 12 more that had been set aside as poorer tests. It grew a conducting nitride in 2 of 10 that did, and only from 450 °C. Of 28 that gave an oxide, another nitride or nothing, it wrongly grew the conductor in 11 (4 with that crowding), and nothing in 14. With O₂ or O₃ as the only co-reactant, all 12 processes of Co, Cu, Ni and W really gave oxides, but it gave the metal in 7. It was off by a mean 122 K (23% of the absolute temperature; +89 K with its sign) in 11 lowest reported temperatures of growth, most of all on the nitrides, against 79 K for guessing their median. In 11 temperatures of decomposition, many only bounds and none on Cu or Ni, it was off by 264 K (51%; +264 K), or 135 K (26%; +84 K) with graphite, against 66 K. Those figures count as 650 °C the 2 that didn't grow below that, and the 7 that didn't decompose (1 with graphite).", "Against the tabulated enthalpies of 26 whole reactions of 12 precursors (halides, carbonyls and RuO₄), for each molecule of precursor, the mean absolute error was 1.57 eV (47% of the mean size) in rev-vdW-DF2, 1.59 (47%) in r²SCAN+rVV10, 1.94 (57%) in optB88-vdW and 1.76 (52%) in RPBE. Every one was too far uphill in every method, so the methods' spread doesn't show this error. VASP repeated three of them in all but RPBE, and was a further 0.05 to 0.36 eV uphill (2% to 13% of the error). In rev-vdW-DF2, 93 differences between them of over 0.3 eV (5.1 on average) were 15% off, and 95% had the right sign. So rev-vdW-DF2 missed our pass mark (0.5 eV and 15%). For 3 that burn two precursors' ligands, the mean absolute error was 5.53 eV (8.9% of the mean size) in rev-vdW-DF2, 4.46 (7.1%) in r²SCAN+rVV10, 5.67 (9.1%) in optB88-vdW and 4.88 (7.8%) in RPBE. So rev-vdW-DF2 missed our pass mark (the same).", "Against 15 barriers of small molecules on Ru, Rh, Ir and NiAl, derived from measurements (three are those of functionals that match molecular beams, one of them RPBE), the mean absolute error was 0.41 eV (46% of the mean size) in rev-vdW-DF2, 0.50 (55%) in r²SCAN+rVV10, 0.35 (39%) in optB88-vdW and 0.16 (18%) in RPBE. On average rev-vdW-DF2 put the 7 from the gas 0.56 eV (77%) too low, the 5 splittings on the surface 0.29 eV (31%) too low and the 3 recombinations 0.28 eV (22%) too high. In rev-vdW-DF2, 29 differences between them of over 0.2 eV (0.87 on average) were 58% off, and 86% had the right sign. So rev-vdW-DF2 missed our pass mark (0.2 eV and 25%, with differences under 50% off and 85% right in sign). RPBE met it. Trends between faces are barely tested. No measured case had a halogen, a precursor or a large ligand, or was on Mo or a silicide.", "Against 9 binding energies of H, O and small molecules on Ru, Rh and Ir, derived from measurements, the mean absolute error was 0.33 eV (29% of the mean size) in rev-vdW-DF2, 0.49 (43%) in r²SCAN+rVV10, 0.33 (29%) in optB88-vdW and 0.29 (25%) in RPBE. In rev-vdW-DF2, all of them were too strong. RPBE's error is mostly that of NH₃ and two alkanes, which it binds too weakly or not at all. In rev-vdW-DF2, 7 differences between them of over 0.2 eV (0.61 on average) were 25% off, and 100% had the right sign. So rev-vdW-DF2 missed our pass mark (0.2 eV and 25%, with differences under 50% off and 85% right in sign). Trends between faces are barely tested. No measured case had a halogen, a precursor or a large ligand, or was on Mo or a compound."], "this_network": {"fragments": 75, "steps": {"with a saddle": 119, "with no saddle on their lowest proposed path": 4, "with an estimated top": 7}, "layers": 14}, "how_steps_are_given": "Each functional's list is the reaction energy and the barrier (electronic, in eV), and log10 of the rate constant per second at 200, 300 and 400 °C. All are for the bare face, and count from reactants that lie apart, so crowding changes them. A rate is the constant times each reactant's coverage, and a landing's is for one site at its dose's pressure. The bonds and the prefactor are rev-vdW-DF2's, and the prefactor goes with the electronic barrier at 300 °C. The lists of fastest steps rank only scissions, chosen transfers and desorption, and not additions or most other reverse steps, which may be faster.", "cycle": {"simulation": "rev-vdW-DF2's at 375 °C", "outcome": "self-limited growth, off the film's composition, with solid C favoured", "its last cycle's balance for each Mo atom, to two figures, without traces but with side reactions, which an endless supply of gas can make huge": "MoH2Cp2(g) + 4.7 H2(g) + 1.4 NH3(g) → MoN(s) + 0.064 CpH(g) + 0.8 C2H4(g) + 1.7 C2H2(g) + 0.19 N2(g) + 4.6 CH4(g)", "route": "One closed route along that cycle's net flows, for one unit of MoN. Others run beside it, so its net reaction needn't be the balance.", "net": {"reaction": "MoH2Cp2(g) + 13/2 H2(g) + NH3(g) → MoN(s) + 2 C2H2(g) + 6 CH4(g)", "electronic energy, and free energy at 200, 300 and 400 °C with each gas at 1 bar, in eV": {"rev-vdW-DF2": [-3.08, -2.58, -2.65, -2.7], "r²SCAN+rVV10": [-3.53, -3.03, -3.1, -3.16], "optB88-vdW": [-3.29, -2.79, -2.87, -2.92], "RPBE": [-3.68, -3.18, -3.26, -3.31]}, "agreement": "The functionals agree on the sign at 300 °C, where they differ by up to 0.61 eV, or 21% of its mean size."}, "doses": [{"dose": "MoH2Cp2", "sum": "MoH2Cp2(g) + N* → MoN(s) + 2 CCHCHCC* + 4 H2(g)", "steps": [{"step": "MoH2Cp2(g) → MoH2Cp2*", "rev-vdW-DF2": [-3.89, 0.0, 3.7, 3.7, 3.7], "r²SCAN+rVV10": [-4.25, 0.0, 3.7, 3.7, 3.7], "optB88-vdW": [-3.81, 0.0, 3.7, 3.7, 3.7], "RPBE": [-1.31, 0.0, 3.7, 3.7, 3.7]}, {"step": "MoH2Cp2* → MoH2(Cp)* + (Cp)*", "rev-vdW-DF2": [-0.38, 0.12, 12.0, 12.2, 12.4], "r²SCAN+rVV10": [-0.38, 0.13, 11.9, 12.2, 12.4], "optB88-vdW": [-0.39, 0.04, 12.8, 12.9, 13.0], "RPBE": [-0.51, 0.01, 13.0, 13.1, 13.1], "bonds_at_the_saddle": "Mo–C 3.11 Å", "log10_prefactor": 13.3}, {"step": "MoH2(Cp)* → MoH(Cp)* + H*", "rev-vdW-DF2": [0.13, 0.38, 9.3, 10.0, 10.5], "r²SCAN+rVV10": [0.2, 0.38, 9.4, 10.0, 10.5], "optB88-vdW": [0.23, 0.38, 9.4, 10.0, 10.5], "RPBE": [0.27, 0.46, 8.5, 9.3, 9.9], "bonds_at_the_saddle": "Mo–H 3.20 Å", "log10_prefactor": 13.4}, {"step": "MoH(Cp)* → Mo(Cp)* + H*", "rev-vdW-DF2": [0.36, 0.63, 7.3, 8.5, 9.3], "r²SCAN+rVV10": [0.37, 0.65, 7.0, 8.3, 9.1], "optB88-vdW": [0.29, 0.53, 8.3, 9.3, 10.0], "RPBE": [0.09, 0.36, 10.2, 10.8, 11.3], "bonds_at_the_saddle": "Mo–H 2.90 Å", "log10_prefactor": 14.0}, {"step": "Mo(Cp)* → Mo(cyclo[CCHCHCHCH])* + H*", "rev-vdW-DF2": [-0.02, 0.64, 7.1, 8.0, 8.7], "r²SCAN+rVV10": [0.07, 0.78, 5.7, 6.8, 7.7], "optB88-vdW": [0.16, 0.81, 5.3, 6.5, 7.4], "RPBE": [0.46, 1.1, 2.2, 3.9, 5.2], "bonds_at_the_saddle": "C–H 1.60 Å", "log10_prefactor": 13.6}, {"step": "Mo(cyclo[CCHCHCHCH])* → Mo* + cyclo[CCHCHCHCH]*", "note": "Its top is the highest of several saddles.", "rev-vdW-DF2": [0.6, 1.57, -2.6, 0.3, 2.3], "r²SCAN+rVV10": [0.79, 1.66, -3.6, -0.6, 1.6], "optB88-vdW": [0.58, 1.44, -1.3, 1.3, 3.2], "RPBE": [1.02, 1.42, -1.1, 1.5, 3.4], "bonds_at_the_saddle": "Mo–C 2.12 Å", "log10_prefactor": 14.0}, {"step": "(Cp)* → cyclo[CCHCHCHCH]* + H*", "rev-vdW-DF2": [-0.19, 0.61, 7.8, 8.8, 9.4], "r²SCAN+rVV10": [-0.19, 0.64, 7.5, 8.5, 9.2], "optB88-vdW": [-0.14, 0.63, 7.6, 8.6, 9.3], "RPBE": [-0.14, 0.61, 7.7, 8.7, 9.4], "bonds_at_the_saddle": "C–H 1.72 Å", "log10_prefactor": 14.1}, {"step": "cyclo[CCHCHCHCH]* → cyclo[CCCHCHCH]* + H*", "times": "2", "rev-vdW-DF2": [-0.08, 0.56, 8.4, 9.2, 9.9], "r²SCAN+rVV10": [-0.05, 0.59, 8.1, 9.0, 9.7], "optB88-vdW": [-0.03, 0.58, 8.1, 9.1, 9.7], "RPBE": [-0.04, 0.56, 8.3, 9.2, 9.8], "bonds_at_the_saddle": "C–H 1.75 Å", "log10_prefactor": 14.2}, {"step": "cyclo[CCCHCHCH]* → CHCHCHCC*", "times": "2", "rev-vdW-DF2": [0.0, 1.26, 0.4, 2.7, 4.3], "r²SCAN+rVV10": [-0.08, 1.32, -0.3, 2.1, 3.8], "optB88-vdW": [0.01, 1.29, 0.1, 2.4, 4.0], "RPBE": [0.1, 1.26, 0.5, 2.7, 4.3], "bonds_at_the_saddle": "C–C 2.07 Å", "log10_prefactor": 13.8}, {"step": "CHCHCHCC* → CCHCHCC* + H*", "times": "2", "rev-vdW-DF2": [0.24, 0.97, 4.8, 6.4, 7.5], "r²SCAN+rVV10": [0.42, 1.11, 3.4, 5.2, 6.5], "optB88-vdW": [0.34, 1.03, 4.2, 5.9, 7.1], "RPBE": [0.29, 0.96, 4.9, 6.5, 7.6], "bonds_at_the_saddle": "C–H 1.47 Å", "log10_prefactor": 15.0}, {"step": "2 H* → H2*", "times": "4", "rev-vdW-DF2": [0.37, 0.56, 6.6, 7.8, 8.6], "r²SCAN+rVV10": [0.29, 0.45, 7.8, 8.8, 9.4], "optB88-vdW": [0.26, 0.44, 7.8, 8.8, 9.4], "RPBE": [0.26, 0.42, 8.0, 8.9, 9.6], "bonds_at_the_saddle": "H–H 1.35 Å", "log10_prefactor": 12.7}, {"step": "H2* → H2(g)", "times": "4", "rev-vdW-DF2": [0.58, 0.58, 9.6, 10.5, 11.2], "r²SCAN+rVV10": [0.69, 0.69, 8.4, 9.5, 10.3], "optB88-vdW": [0.55, 0.55, 9.9, 10.7, 11.3], "RPBE": [0.33, 0.33, 12.3, 12.7, 13.0], "log10_prefactor": 15.6}, {"step": "Mo* → Mo(s)", "reaction_energy_eV": {"rev-vdW-DF2": -2.04, "r²SCAN+rVV10": -2.27, "optB88-vdW": -1.96, "RPBE": -2.14}}, {"step": "Mo(s) + N* → MoN(s)", "reaction_energy_eV": {"rev-vdW-DF2": 0.16, "r²SCAN+rVV10": 0.14, "optB88-vdW": 0.13, "RPBE": 0.36}}]}, {"dose": "H2", "sum": "2 CCHCHCC* + 12 H2(g) → 2 C2H2(g) + 6 CH4(g)", "steps": [{"step": "CCHCHCC* → CHCHCC* + C*", "times": "2", "rev-vdW-DF2": [-0.51, 0.8, 4.2, 5.6, 6.6], "r²SCAN+rVV10": [-0.61, 0.77, 4.5, 5.9, 6.8], "optB88-vdW": [-0.43, 0.94, 2.7, 4.3, 5.5], "RPBE": [-0.31, 1.02, 1.8, 3.6, 4.9], "bonds_at_the_saddle": "C–C 1.87 Å", "log10_prefactor": 12.6}, {"step": "CHCHCC* → CHCHC* + C*", "times": "2", "rev-vdW-DF2": [-0.28, 1.24, -0.2, 2.0, 3.7], "r²SCAN+rVV10": [-0.17, 1.29, -0.7, 1.7, 3.3], "optB88-vdW": [-0.25, 1.32, -1.1, 1.4, 3.1], "RPBE": [-0.31, 1.32, -1.0, 1.4, 3.1], "bonds_at_the_saddle": "C–C 1.86 Å", "log10_prefactor": 13.0}, {"step": "CHCHC* → C2H2* + C*", "times": "2", "rev-vdW-DF2": [-1.06, 0.61, 6.8, 7.8, 8.6], "r²SCAN+rVV10": [-1.07, 0.53, 7.6, 8.5, 9.2], "optB88-vdW": [-0.98, 0.75, 5.3, 6.6, 7.5], "RPBE": [-0.77, 0.68, 6.1, 7.2, 8.1], "bonds_at_the_saddle": "C–C 1.83 Å", "log10_prefactor": 13.2}, {"step": "H2(g) → H2*", "times": "12", "rev-vdW-DF2": [-0.58, 0.0, 5.8, 5.7, 5.7], "r²SCAN+rVV10": [-0.69, 0.0, 5.8, 5.7, 5.7], "optB88-vdW": [-0.55, 0.0, 5.8, 5.7, 5.7], "RPBE": [-0.33, 0.0, 5.8, 5.7, 5.7]}, {"step": "C2H2* → C2H2(g)", "times": "2", "rev-vdW-DF2": [2.76, 2.76, -12.7, -7.6, -4.1], "r²SCAN+rVV10": [2.93, 2.93, -14.6, -9.2, -5.4], "optB88-vdW": [2.66, 2.66, -11.6, -6.7, -3.3], "RPBE": [1.91, 1.91, -3.7, -0.2, 2.3], "log10_prefactor": 16.6}, {"step": "H2* → 2 H*", "times": "12", "rev-vdW-DF2": [-0.37, 0.18, 12.2, 12.4, 12.6], "r²SCAN+rVV10": [-0.29, 0.15, 12.5, 12.7, 12.8], "optB88-vdW": [-0.26, 0.19, 12.2, 12.4, 12.6], "RPBE": [-0.26, 0.17, 12.4, 12.6, 12.7], "bonds_at_the_saddle": "H–H 1.35 Å", "log10_prefactor": 14.0}, {"step": "C* + H* → CH*", "times": "6", "rev-vdW-DF2": [0.25, 0.76, 4.5, 6.0, 7.0], "r²SCAN+rVV10": [0.2, 0.73, 5.0, 6.4, 7.3], "optB88-vdW": [0.16, 0.74, 4.8, 6.3, 7.2], "RPBE": [0.09, 0.7, 5.3, 6.6, 7.5], "bonds_at_the_saddle": "C–H 1.51 Å", "log10_prefactor": 12.8}, {"step": "CH* + H* → CH2*", "times": "6", "rev-vdW-DF2": [0.59, 0.66, 5.2, 6.6, 7.5], "r²SCAN+rVV10": [0.54, 0.62, 5.7, 7.0, 7.8], "optB88-vdW": [0.54, 0.63, 5.5, 6.8, 7.7], "RPBE": [0.53, 0.61, 5.7, 7.0, 7.9], "bonds_at_the_saddle": "C–H 1.48 Å", "log10_prefactor": 12.4}, {"step": "CH2* + H* → CH3*", "times": "6", "rev-vdW-DF2": [0.22, 0.87, 3.1, 4.9, 6.1], "r²SCAN+rVV10": [0.15, 0.87, 3.1, 4.9, 6.1], "optB88-vdW": [0.08, 0.78, 4.1, 5.7, 6.8], "RPBE": [0.0, 0.76, 4.3, 5.8, 6.9], "bonds_at_the_saddle": "C–H 1.70 Å", "log10_prefactor": 12.5}, {"step": "CH3* + H* → CH4*", "times": "6", "rev-vdW-DF2": [0.08, 0.82, 3.8, 5.5, 6.7], "r²SCAN+rVV10": [0.05, 0.86, 3.4, 5.2, 6.4], "optB88-vdW": [-0.02, 0.79, 4.2, 5.8, 6.9], "RPBE": [-0.25, 0.66, 5.6, 7.0, 7.9], "bonds_at_the_saddle": "C–H 1.53 Å", "log10_prefactor": 12.7}, {"step": "CH4* → CH4(g)", "times": "6", "rev-vdW-DF2": [0.21, 0.21, 11.5, 11.8, 11.9], "r²SCAN+rVV10": [0.29, 0.29, 10.6, 11.0, 11.2], "optB88-vdW": [0.24, 0.24, 11.3, 11.5, 11.7], "RPBE": [-0.19, 0.0, 13.0, 13.1, 13.1], "log10_prefactor": 13.6}]}, {"dose": "NH3", "sum": "NH3(g) → 3/2 H2(g) + N*", "steps": [{"step": "NH3(g) → NH3*", "rev-vdW-DF2": [-1.28, 0.0, 5.3, 5.2, 5.2], "r²SCAN+rVV10": [-1.35, 0.0, 5.3, 5.2, 5.2], "optB88-vdW": [-1.3, 0.0, 5.3, 5.2, 5.2], "RPBE": [-0.73, 0.0, 5.3, 5.2, 5.2]}, {"step": "NH3* → NH2* + H*", "rev-vdW-DF2": [-0.25, 1.12, 2.8, 4.5, 5.7], "r²SCAN+rVV10": [-0.26, 1.17, 2.3, 4.1, 5.3], "optB88-vdW": [-0.2, 1.15, 2.4, 4.2, 5.4], "RPBE": [-0.05, 1.24, 1.5, 3.4, 4.8], "bonds_at_the_saddle": "N–H 1.48 Å", "log10_prefactor": 14.3}, {"step": "NH2* → NH* + H*", "rev-vdW-DF2": [-0.28, 1.1, 2.9, 4.7, 6.0], "r²SCAN+rVV10": [-0.14, 1.23, 1.5, 3.5, 5.0], "optB88-vdW": [-0.21, 1.15, 2.4, 4.3, 5.6], "RPBE": [-0.09, 1.25, 1.4, 3.4, 4.9], "bonds_at_the_saddle": "N–H 1.34 Å", "log10_prefactor": 14.4}, {"step": "NH* → H* + N*", "rev-vdW-DF2": [-0.07, 1.09, 2.9, 4.7, 6.0], "r²SCAN+rVV10": [-0.04, 1.09, 2.9, 4.7, 5.9], "optB88-vdW": [-0.01, 1.12, 2.5, 4.4, 5.7], "RPBE": [0.01, 1.11, 2.6, 4.5, 5.8], "bonds_at_the_saddle": "N–H 1.45 Å", "log10_prefactor": 14.3}, {"step": "2 H* → H2*", "times": "3/2", "values": "as above"}, {"step": "H2* → H2(g)", "times": "3/2", "values": "as above"}]}]}, "competing_reactions": {"fastest_steps_of_each_reactant_and_ligand": {"MoH2Cp2*": [{"step": "MoH2Cp2* → MoH2(Cp)* + (Cp)*", "values": "as above"}, {"step": "MoH2Cp2* → MoHCp2* + H*", "rev-vdW-DF2": [0.23, 0.46, 9.0, 9.7, 10.3], "r²SCAN+rVV10": [0.29, 0.45, 9.1, 9.8, 10.4], "optB88-vdW": [0.29, 0.46, 8.9, 9.7, 10.3], "RPBE": [0.34, 0.52, 8.3, 9.2, 9.8], "bonds_at_the_saddle": "Mo–H 3.07 Å", "log10_prefactor": 13.8}, {"step": "MoH2Cp2* → MoH2(cyclo[CCHCHCHCH])(Cp)* + H*", "rev-vdW-DF2": [-0.25, 0.48, 8.7, 9.4, 9.9], "r²SCAN+rVV10": [-0.24, 0.53, 8.2, 9.0, 9.5], "optB88-vdW": [-0.23, 0.55, 8.0, 8.8, 9.3], "RPBE": [-0.18, 0.65, 7.0, 7.9, 8.6], "bonds_at_the_saddle": "C–H 1.53 Å", "log10_prefactor": 13.6}, {"step": "MoH2Cp2* → MoH2Cp2(g)", "rev-vdW-DF2": [3.89, 3.89, -23.7, -16.4, -11.2], "r²SCAN+rVV10": [4.25, 4.25, -27.6, -19.5, -13.9], "optB88-vdW": [3.81, 3.81, -23.0, -15.7, -10.7], "RPBE": [1.31, 1.31, 3.7, 6.3, 8.0], "log10_prefactor": 17.8}], "H2*": [{"step": "H2* → 2 H*", "values": "as above"}, {"step": "H2* → H2(g)", "values": "as above"}], "NH3*": [{"step": "NH3* + NH* → 2 NH2*", "rev-vdW-DF2": [0.03, 0.74, 5.2, 6.3, 7.1], "r²SCAN+rVV10": [-0.11, 0.61, 6.5, 7.4, 8.0], "optB88-vdW": [0.01, 0.73, 5.3, 6.4, 7.2], "RPBE": [0.04, 0.69, 5.6, 6.7, 7.4], "bonds_at_the_saddle": "N–H 1.39 Å, N–H 1.22 Å", "log10_prefactor": 12.8}, {"step": "NH3* + N* → NH2* + NH*", "rev-vdW-DF2": [-0.19, 0.85, 4.3, 5.6, 6.5], "r²SCAN+rVV10": [-0.21, 0.8, 4.8, 6.0, 6.9], "optB88-vdW": [-0.2, 0.87, 4.0, 5.3, 6.3], "RPBE": [-0.06, 0.88, 3.9, 5.3, 6.2], "bonds_at_the_saddle": "N–H 1.20 Å, N–H 1.45 Å", "log10_prefactor": 13.0}, {"step": "NH3* → NH3(g)", "rev-vdW-DF2": [1.28, 1.28, 2.6, 4.8, 6.3], "r²SCAN+rVV10": [1.35, 1.35, 1.9, 4.2, 5.7], "optB88-vdW": [1.3, 1.3, 2.5, 4.7, 6.2], "RPBE": [0.73, 0.73, 8.5, 9.7, 10.4], "log10_prefactor": 16.1}, {"step": "NH3* → NH2* + H*", "values": "as above"}], "(Cp)*": [{"step": "(Cp)* → cyclo[CCHCHCHCH]* + H*", "values": "as above"}]}, "the_precursor_alone": {"about": "One dose and purge of the precursor on the clean face at 400 °C, in rev-vdW-DF2's simulation.", "gases_given_off_less_taken_up_per_nm2": {"H2(g)": 7.8, "MoH2Cp2(g)": -1.9}, "left_on_each_nm2": {"N*": 5.0, "CCHCHCC*": 3.9}, "one_of_its_routes": "MoH2Cp2(g) → Mo(s) + 2 CCHCHCC* + 4 H2(g)", "steps": [{"step": "MoH2Cp2(g) → MoH2Cp2*", "values": "as above"}, {"step": "MoH2Cp2* → MoH2(Cp)* + (Cp)*", "values": "as above"}, {"step": "MoH2(Cp)* → MoH(Cp)* + H*", "values": "as above"}, {"step": "MoH(Cp)* → Mo(Cp)* + H*", "values": "as above"}, {"step": "Mo(Cp)* → Mo(cyclo[CCHCHCHCH])* + H*", "values": "as above"}, {"step": "Mo(cyclo[CCHCHCHCH])* → Mo* + cyclo[CCHCHCHCH]*", "values": "as above"}, {"step": "(Cp)* → cyclo[CCHCHCHCH]* + H*", "values": "as above"}, {"step": "cyclo[CCHCHCHCH]* → cyclo[CCCHCHCH]* + H*", "times": "2", "values": "as above"}, {"step": "cyclo[CCCHCHCH]* → CHCHCHCC*", "times": "2", "values": "as above"}, {"step": "CHCHCHCC* → CCHCHCC* + H*", "times": "2", "values": "as above"}, {"step": "2 H* → H2*", "times": "4", "values": "as above"}, {"step": "H2* → H2(g)", "times": "4", "values": "as above"}, {"step": "Mo* → Mo(s)", "values": "as above"}]}, "by_thermodynamics": {"about": "Each reactant's most favourable overall reaction by itself or with the film, whatever its rate, among the calculated solids and this network's gases, by rev-vdW-DF2's free energy at 300 °C.", "MoH2Cp2": {"reaction": "19 Mo2N(s) + MoH2Cp2(g) → 10 Mo2C(s) + 19 MoN(s) + 6 H2(g)", "electronic energy, and free energy at 200, 300 and 400 °C with each gas at 1 bar, in eV": {"rev-vdW-DF2": [-7.18, -10.01, -10.34, -10.67], "r²SCAN+rVV10": [-7.17, -10.0, -10.34, -10.66], "optB88-vdW": [-7.01, -9.84, -10.17, -10.5], "RPBE": [-4.32, -7.15, -7.49, -7.81]}, "agreement": "The functionals agree on the sign at 300 °C, where they differ by up to 2.85 eV, or 30% of its mean size."}, "H2": "none", "NH3": {"reaction": "Mo2N(s) + NH3(g) → 2 MoN(s) + 3/2 H2(g)", "electronic energy, and free energy at 200, 300 and 400 °C with each gas at 1 bar, in eV": {"rev-vdW-DF2": [-0.3, -0.66, -0.67, -0.69], "r²SCAN+rVV10": [-0.24, -0.6, -0.61, -0.63], "optB88-vdW": [-0.39, -0.75, -0.76, -0.78], "RPBE": [0.36, 0.0, -0.01, -0.03]}, "agreement": "The functionals agree on the sign at 300 °C, where they differ by up to 0.75 eV, or 146% of its mean size."}}, "decomposition_in_the_gas": {"method": "Single points in Gaussian bases in our DFT code, on PBE0-D3(BJ) structures, for the single steps that a search with the learned potential OrbMol-v2 found likeliest. Saddles have transition-state theory's rates, and bonds that break without one a ceiling, from rejoining at every collision. The rates are for 10 Pa of the vapour in 100 Pa of N2, and are forward ones alone, so less is lost where the products rejoin. Surfaces, chains and routes of several steps aren't counted, and can be far faster. Against 5 measured rates of silanes' and aluminium alkyls' eliminations at high pressure, the rates were off by a mean factor of 18.1 in ωB97M-V, 19.8 in PBE0-D3(BJ) and 86.0 in r²SCAN-D4. As free-energy barriers, in ωB97M-V, 8 differences between them of over 0.2 eV (0.68 on average) were 29% off, and 100% had the right sign. So ωB97M-V missed our pass mark (tenfold, with differences under 50% off and 85% right in sign). No transition metal's rate was checked, nor the slowing at low pressure. These rates aren't in the simulation.", "MoH2Cp2": {"fastest_at_400_°C": "MoH2Cp2 → MoCp2 + H2", "doubts": ["Some of these results are doubtful; see the notes after them."], "log10 of a ceiling on the calculated channels' forward rate per second at 200, 300 and 400 °C": {"ωB97M-V": [-1.3, 1.6, 3.7], "PBE0-D3(BJ)": [-1.9, 1.2, 3.3], "r²SCAN-D4": [-2.4, 0.8, 3.0], "ωB97M(2)": [-4.0, -0.6, 1.8]}, "notes_on_the_results": {"doubts": ["The fastest channel, MoH2Cp2 → MoCp2 + H2, needs a change of spin, so its real rate may be lower by many powers of ten.", "CCSD(T)'s barrier of MoH2Cp2 → MoCp2 + H2 isn't given, as its restricted orbitals can't hold opposed spins."]}}, "H2": {"fastest_at_400_°C": "H2 → 2 H", "log10 of a ceiling on the calculated channels' forward rate per second at 200, 300 and 400 °C": {"ωB97M-V": [-39.8, -31.6, -25.8], "PBE0-D3(BJ)": [-38.0, -30.1, -24.5], "r²SCAN-D4": [-39.4, -31.3, -25.6], "ωB97M(2)": [-39.8, -31.6, -25.8], "CCSD(T)": [-40.2, -31.9, -26.1]}}, "NH3": {"fastest_at_400_°C": "NH3 → NH2 + H", "log10 of a ceiling on the calculated channels' forward rate per second at 200, 300 and 400 °C": {"ωB97M-V": [-38.2, -29.6, -23.6], "PBE0-D3(BJ)": [-36.8, -28.6, -22.7], "r²SCAN-D4": [-36.3, -28.1, -22.3], "ωB97M(2)": [-38.4, -29.8, -23.8], "CCSD(T)": [-37.9, -29.4, -23.5]}}}}, "simulated_growth": {"about": "Simulated every 25 °C. Growth is the metal's atoms a nm² in the last cycle, and counts from 0.15. It's unlimited, as in chemical vapour deposition, if it's over 30 or if a dose of the precursor by itself still deposits over a quarter as much after 200 to 1,900 s of it, on the shared steps, which lack any traps or routes that this cycle's add. That deposit may then still be changing, by tenfold or more. What one reactant deposits otherwise is named at about that share, and etching is a net loss of the metal. Such rates assume an endless supply of gas. Self-limited growth needn't be saturated, since the cycle may clear the residues that stop a reactant by itself. A window is where growth is self-limited, the metal's share of the deposit is within 9 at.% of the film's, the precursor doesn't go on depositing with its residues, and no foreign solid is named. One is named only if it's favoured at the end of every dose (in unlimited growth, of the precursor's), among the elements and the incomplete set of compounds, nearly all binary, that were calculated. The face also has to hold over one atom a nm² of each of its foreign elements, even if only in whole ligands, so a solid may be favoured within a window too. Of several, the one that gains most for each of its atoms is named, though another may be more stable. Wherever growth passed those tests as self-limited, up to five cycles were also run with the precursor's dose 100 times as long, and likewise with that of any co-reactant with Al or Zn. The precursor's part of a deposit is its metal, and that co-reactant's is all the rest. Unless that part was then under 4.5 atoms a nm², or under 7.5 times the usual growth, whole runs followed with the dose 10 and 100 times as long, and one that swings gives its mean. A rise from one length to the next is steep if each usual dose's length adds over 0.15 atoms a nm², and over a quarter of the usual growth. Growth doesn't count as self-limited where that part passes 45 atoms a nm² (80 for the precursor on a metal, with a co-reactant of Si or B, or with one of Al or Zn where the precursor alone deposits under 0.15) with or after a steep rise, even if it then levels off. Where the hundredfold dose gave under 45, but over 13.5 and over 22.5 times the usual growth, a dose 1,000 times as long was run too, which counts only if its own rise is steep. All those runs start from the clean face, which a longer dose can poison sooner, so a rise can be missed. The amounts are given up to 400 °C, and not for the further runs. All four functionals put every checked deposition from a halide, a carbonyl or RuO4 too far uphill, by about half of its enthalpy's mean size, so a lack of growth, or etching, may be false even where they agree.", "doubt": "On a nitride the model has only some of the states through which a real cycle may run, and the metal has to lose its halogens and organic ligands before it joins the film. That can decide the outcome, so a lack of growth may be false. In rev-vdW-DF2 a deposit of another composition grows at 350 to 650 °C, which doesn't count as the film. At 350 °C the solids gain 1.0 N for each Mo. As the precursor lands, a ligand already lets go of much of its hold on the metal, so its binding includes that, and its first barriers aren't those of the whole molecule. Whether a search finds such a form is partly chance, and can make similar precursors' binding differ by over 2 eV. The precursor's carbon has no sink in the model's main runs, so any that stays shuts the face, and limits the growth by assumption. A lack of deposition by the precursor alone, or a window's upper end, is therefore no sign that it's stable. In the other limit, if its carbon can also become graphite with no barrier, which may be too easy, the precursor alone first goes on depositing at 300 °C in rev-vdW-DF2. Only bare C atoms and chains become graphite, so any other fragments can jam the face, and delay that by over 100 K. Near or below the simulated amounts of N*, DFT's layers rebuild the face or react, so their saturation is unsure, and a real face may go on reacting.", "rev-vdW-DF2": {"outcomes": {"50 °C": "no growth of Mo2N, with solid MoC favoured", "75 to 325 °C": "no growth of Mo2N, with solid C favoured", "350 to 600 °C": "self-limited growth, off the film's composition, with solid C favoured", "625 °C": "self-limited growth, off the film's composition", "650 °C": "self-limited growth, off the film's composition; a dose converts or removes nearly all of the main solid within reach, so the amounts may depend on that assumed depth"}, "°C": [100, 150, 200, 250, 300, 350, 400], "Mo in a cycle": [0, 0, 0.023, 0.024, 0.07, 0.16, 0.31], "N in a cycle": [0, 0, 0.023, 0.024, 0.07, 0.16, 0.31], "Mo from the precursor alone, with no sink for its carbon": [0, 0, 0.02, 0, 0, 0, 0], "Mo from the precursor alone, if its residues can form solids, and its carbon graphite, with no barrier": [0, 0, 0.022, 0, 2.1, 2.3, 5.0], "still_changing_in_the_last_cycle": "50 and 200 °C", "C left in broken ligands by its first dose": [17, 19, 20, 20, 20, 20, 19], "at_325_°C_where_the_cycles_give_no_growth": {"left_on_each_nm2": {"N*": 11, "CCHCHCC*": 2.9, "C*": 0.79, "C2*": 0.19}, "most_limiting_step": "CH3* + H* → CH4*, in the dose and purge of H2. Its barrier on the bare face is 0.82 eV. Made ten times faster both ways, it raises the growth a few cycles later from 0.12 to 0.39, the most of 24 tried that pile up no residue. Over the last 20 of 200 more cycles the mean growth is 0.4 with that haste, and 0.12 without."}}, "r²SCAN+rVV10": {"outcomes": {"50 °C": "no growth of Mo2N, with solid MoC favoured", "75 to 100 °C": "no growth of Mo2N", "125 to 275 °C": "no growth of Mo2N, with solid C favoured", "300 to 575 °C": "self-limited growth, off the film's composition, with solid C favoured", "600 to 650 °C": "self-limited growth, off the film's composition"}, "°C": [100, 150, 200, 250, 300, 350, 400], "Mo in a cycle": [0, 0, 0, 0.016, 0.17, 0.56, 0.67], "N in a cycle": [0, 0, 0, 0.016, 0.17, 0.56, 0.67], "Mo from the precursor alone, with no sink for its carbon": [0, 0, 0, 0.015, 0, 0, 0], "Mo from the precursor alone, if its residues can form solids, and its carbon graphite, with no barrier": [0, 0, 0, 0.016, 0.62, 2.2, 3.7], "C left in broken ligands by its first dose": [11, 18, 19, 20, 20, 20, 20], "at_275_°C_where_the_cycles_give_no_growth": {"left_on_each_nm2": {"N*": 11, "CHCHCC*": 2.1, "CCHCHCC*": 1.3, "MoCpN*": 0.24}, "most_limiting_step": "CH3* + H* → CH4*, in the dose and purge of H2. Its barrier on the bare face is 0.86 eV. Made ten times faster both ways, it raises the growth a few cycles later from 0.064 to 0.14, the most of 28 tried that pile up no residue. Over the last 20 of 200 more cycles the mean growth is 0.15 with that haste, and 0.064 without."}}, "optB88-vdW": {"outcomes": {"50 °C": "no growth of Mo2N, with solid Mo2C favoured", "75 °C": "no growth of Mo2N", "100 to 375 °C": "no growth of Mo2N, with solid C favoured", "400 to 575 °C": "self-limited growth, off the film's composition, with solid C favoured", "600 to 625 °C": "self-limited growth, off the film's composition", "650 °C": "self-limited growth, off the film's composition; a dose converts or removes nearly all of the main solid within reach, so the amounts may depend on that assumed depth"}, "°C": [100, 150, 200, 250, 300, 350, 400], "Mo in a cycle": [0, 0, 0.0056, 0.013, 0.025, 0.056, 0.16], "N in a cycle": [0, 0, 0.0056, 0.013, 0.025, 0.056, 0.16], "Mo from the precursor alone, with no sink for its carbon": [0, 0.0091, 0, 0, 0, 0, 0], "Mo from the precursor alone, if its residues can form solids, and its carbon graphite, with no barrier": [0, 0.0091, 0, 0, 1.1, 2.1, 3.0], "C left in broken ligands by its first dose": [19, 19, 20, 20, 19, 19, 19], "at_375_°C_where_the_cycles_give_no_growth": {"left_on_each_nm2": {"N*": 11, "CCHCHCC*": 3.1, "C*": 0.88, "C2*": 0.067}, "most_limiting_step": "CH3* + H* → CH4*, in the dose and purge of H2. Its barrier on the bare face is 0.79 eV. Made ten times faster both ways, it raises the growth a few cycles later from 0.093 to 0.25, the most of 31 tried that pile up no residue. Over the last 20 of 200 more cycles the mean growth is 0.26 with that haste, and 0.093 without."}}, "RPBE": {"outcomes": {"50 to 125 °C": "no growth of Mo2N, with solid Mo2C favoured", "150 to 550 °C": "no growth of Mo2N, with solid C favoured", "575 to 625 °C": "no growth of Mo2N, with solid Mo2C favoured", "650 °C": "self-limited growth, off the film's composition, with solid Mo2C favoured"}, "°C": [100, 150, 200, 250, 300, 350, 400], "Mo in a cycle": [0, 0, 0, 0, 0, 0.0051, 0.0087], "N in a cycle": [0, 0, 0, 0, 0.017, 0.013, 0], "Mo from the precursor alone, with no sink for its carbon": [0, 0.011, 0, 0, 0, 0, 0], "Mo from the precursor alone, if its residues can form solids, and its carbon graphite, with no barrier": [0, 0.013, 0, 0.14, 2.5, 11, 110], "still_changing_in_the_last_cycle": "350 and 425 to 500 °C", "C left in broken ligands by its first dose": [11, 14, 16, 15, 14, 14, 13], "at_400_°C_where_the_cycles_give_no_growth": {"left_on_each_nm2": {"N*": 5.8, "C*": 4.8}, "most_limiting_step": "CH2* + C* → CH2C*, in the dose and purge of H2. Its barrier on the bare face is 1.25 eV. Made ten times faster both ways, it raises the growth a few cycles later from 0.0089 to 0.021, the most of 27 tried that pile up no residue. Over the last 20 of 200 more cycles the mean growth is 0.022 with that haste, and 0.0097 without."}}, "rev-vdW-DF2, if every adsorbate crowds every other": {"50 °C": "no growth of Mo2N, with solid MoC favoured", "75 to 375 °C": "no growth of Mo2N, with solid C favoured", "400 to 650 °C": "self-limited growth, off the film's composition, with solid C favoured"}}, "one_simulated_cycle": {"about": "Cycle 28 of rev-vdW-DF2's simulation at 375 °C, on each nm². Only the largest amounts are given.", "doses": [{"dose": "MoH2Cp2", "gases_given_off_less_taken_up": {"H2(g)": 0.85, "MoH2Cp2(g)": -0.21}, "left_after_its_purge": {"N*": 11, "CCHCHCC*": 2.7, "C*": 2.1, "C2*": 0.12}, "change_in_solids": {"MoN(s)": 0.21}}, {"dose": "H2", "gases_given_off_less_taken_up": {"H2(g)": -2.4, "CH4(g)": 0.98, "C2H2(g)": 0.36, "C2H4(g)": 0.17, "NH3(g)": 0.041, "CpH(g)": 0.014, "N2(g)": 0.0072}, "left_after_its_purge": {"N*": 11, "CCHCHCC*": 2.3, "C*": 2.1, "C2*": 0.079, "CHCHCC*": 0.052}, "change_in_solids": {}}, {"dose": "NH3", "gases_given_off_less_taken_up": {"H2(g)": 0.55, "NH3(g)": -0.34, "N2(g)": 0.031}, "left_after_its_purge": {"N*": 11, "CCHCHCC*": 2.2, "C*": 2.2, "C2*": 0.12}, "change_in_solids": {}}]}, "simulated_window_up_to_400_°C": {"rev-vdW-DF2": "none", "r²SCAN+rVV10": "none", "optB88-vdW": "none", "RPBE": "none", "agreement": "No functional has one.", "rev-vdW-DF2, if every adsorbate crowds every other": "none", "self-limited growth, without the window's other conditions": {"rev-vdW-DF2": "350 to 400 °C", "r²SCAN+rVV10": "300 to 400 °C", "optB88-vdW": "400 °C", "RPBE": "none"}}}